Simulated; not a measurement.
{"series": "Pb at charge +1 in amorphous films", "what_changes": "the film", "about": "These values are gathered from the members' own records, and the series may have further members that aren't given here. A pair of members is compared in the methods that have both. The methods disagree on it if two put it in opposite orders, each by more than any stated margin, and it's otherwise too close to tell if one is within that margin. Signs are counted likewise. A percentage is null where the mean size is within the margin. Agreement between methods doesn't show that they're right.", "quantities": [{"quantity": "the barrier to moving 10 Å from the lowest site, in eV", "methods_and_checks": ["Plane-wave PAW DFT, at Γ, as means over one to four periodic amorphous cells. The cells were quenched by a learned potential, or built by bond switching with an assumed chemistry and annealed by one, and then relaxed by DFT. r²SCAN found the structures. The other methods are single points at its lowest sites and its one or two highest tops, and may themselves prefer others. DD-PBE0 is PBE0 with 1/ε∞ of exact exchange. The guest is one added atom, and a charge is the whole cell's. The barriers missed their check, as singly charged ions' barriers in SiO₂ and As₂Se₃ were about a quarter too low, and most other films and charges are unchecked. Cells scatter by about 20%, and barriers over 2.8 eV are usually too high, as lower chains are missed."], "members": [{"member": "amorphous AlN", "note": "Some have doubts on their state or path.", "r²SCAN": 4.47, "r²SCAN+rVV10": 4.5, "PBEsol": 4.24, "HSE06": 4.38, "DD-PBE0": 4.4}, {"member": "amorphous SiO₂", "r²SCAN": 0.92, "r²SCAN+rVV10": 0.9, "PBEsol": 0.82, "HSE06": 0.94, "DD-PBE0": 0.93}, {"member": "amorphous SiO₂ of low density", "note": "r²SCAN's cells give 0.51 and 0.52.", "r²SCAN+rVV10": 0.57, "PBEsol": 0.5, "HSE06": 0.43, "DD-PBE0": 0.43}, {"member": "amorphous SiO₂ of ordinary density, built by bond switching", "r²SCAN+rVV10": 0.82, "HSE06": 0.89, "DD-PBE0": 0.83}, {"member": "amorphous SiO₂ with one OH group to six Si", "r²SCAN": 1.01, "r²SCAN+rVV10": 0.99, "PBEsol": 0.97, "HSE06": 1.06, "DD-PBE0": 1.03}, {"member": "amorphous SiOₓ with x = 1.75", "note": "Some have doubts on their state or path.", "r²SCAN": 1.13, "r²SCAN+rVV10": 1.12, "PBEsol": 0.98, "HSE06": 1.14, "DD-PBE0": 1.09}, {"member": "borosilicate glass with four B to 15 Si", "note": "r²SCAN's cells give 0.45 and 0.63.", "r²SCAN": 0.54, "HSE06": 0.46, "DD-PBE0": 0.49}, {"member": "densified amorphous SiO₂", "r²SCAN": 2.19, "r²SCAN+rVV10": 2.16, "PBEsol": 1.94, "HSE06": 2.23, "DD-PBE0": 2.24}, {"member": "fluorosilicate glass (SiOF) with 7% F", "r²SCAN": 1.21, "PBEsol": 1.06, "HSE06": 1.29, "DD-PBE0": 1.25}, {"member": "organosilicate glass (SiCOH) with one methyl group to three Si", "note": "r²SCAN's cells give 0.68, 0.71 and 0.45.", "r²SCAN": 0.62, "r²SCAN+rVV10": 0.6, "PBEsol": 0.54, "HSE06": 0.66, "DD-PBE0": 0.67}, {"member": "organosilicate glass (SiCOH) with two methyl groups to three Si", "note": "r²SCAN's cells give 0.87, 0.87, 0.71 and 0.96.", "r²SCAN": 0.85, "r²SCAN+rVV10": 0.88, "PBEsol": 0.82, "HSE06": 0.83, "DD-PBE0": 0.83}, {"member": "porous organosilicate glass (SiCOH) with two methyl groups to three Si", "note": "r²SCAN's cells give 0.71, 0.87 and 0.72. Some have doubts on their state or path.", "r²SCAN": 0.76, "r²SCAN+rVV10": 0.78, "PBEsol": 0.7, "HSE06": 0.76}]}]}